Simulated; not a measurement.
{"formula": "La2Ru2Sn", "space_group": "C2/c", "property": "Mössbauer parameters", "of": {"nucleus": "99Ru"}, "method": {"name": "r²SCAN", "program": "dft", "known_error": "In our tests its isomer shifts missed 11 measured ones by 0.06 mm/s on average, of a range of 1.9."}, "notes": ["The parameters are for atoms at rest. Velocities are for the γ ray of 89.4 keV. The coupling is eQVzz, for the excited level's tabulated quadrupole moment Q of +231 mb (Stone, IAEA, INDC(NDS)-0833, 2021).", "The isomer shift is against Ru metal, from the density at the nucleus by a straight line that is fitted to the measured shifts of 11 sites. Four of those are complex ions, which we calculated in salts of our own choice. We haven't compared this nucleus's calculated couplings with measured ones.", "Spin–orbit coupling is left out, which can move the gradients at and beside Sn. In our tests it moved some heavy elements' by next to nothing, and Bi's in Bi₂Se₃ by over half.", "Where the asymmetry is near 1, the signs and Vzz's axis say little."], "values": {"sites": {"Ru": {"isomer_shift_mm_per_s": 0.01, "quadrupole_coupling_mm_per_s": -0.08, "Vzz_1e21_V_per_m2": -0.98, "asymmetry": 0.88, "Vzz_axis": "at 57° to its shortest bond (to Ru)"}}}, "structure": {"cell": {"a": 10.22, "b": 5.835, "c": 8.272, "beta": 105.61}, "sites": [["La", "8f", 0.1433, 0.1527, 0.1452], ["Ru", "8f", 0.146, 0.3438, 0.5104], ["Sn", "4e", 0, 0.6258, 0.25]], "relaxed_in": "r²SCAN", "starting_structure": "a calculated one from the Open Quantum Materials Database"}, "ground_state": {"method": "r²SCAN", "program": "dft", "energy_above_hull_meV_per_atom": 34, "magnetic_order": "none"}, "notes_on_the_results": {"notes": ["By Löwdin's projections, Ru's d orbitals hold 7.46 electrons, and dxy + dx²−y² − (dxz + dyz)/2 − dz² is +0.15, with z along the axis of Vzz. These counts move charge from anions to cations, so they compare only between sites with like neighbours, and to about 0.03 electron. A positive imbalance makes Vzz more positive, but uneven p orbitals, which aren't counted, often outweigh it."]}, "run_times": {"this_property": ["r²SCAN single point with electric field gradients, 2 runs (10 atoms): 22 s (810 k-points) and 42 s (1,764 k-points) on 16 vCPUs (AMD EPYC).", "r²SCAN single point (10 atoms, 405 k-points): 21 s on 16 vCPUs (AMD EPYC).", "Together these used 23 vCPU-minutes."]}}